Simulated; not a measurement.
{"formula": "C16H14I2N2", "space_group": "P2_1/c", "property": "relaxed structure and formation energy", "method": {"name": "r²SCAN+rVV10", "program": "dft", "known_error": "On molecular and organic crystals with hydrogen in our tests, none with a Hubbard U, it put 14 formation energies 0.1 eV per atom below their measured enthalpies, and made volumes 5% too small, on average. Its competing phases and elements may have used any of our builds. Put on one zero, their energies agreed within 0.13 meV per atom in nine of ten, but about one magnetic run in fifty ended in another state."}, "notes": ["The values with spin–orbit coupling rest on a further run, with no atom moved. All the others leave it out.", "The hull is built from a list of measured and predicted phases of these elements, in the same method. Most of those were relaxed by a learned potential and then loosely by DFT, which in a few left the potential's cell as it was.", "The formation energy leaves out zero-point energy, which matters with so much hydrogen.", "The cohesive energy is relative to free atoms, and not to free molecules.", "An organic compound can lie far above the hull and still keep, since its bonds change only over high barriers.", "The groups are judged by their atoms' distances, and leave out bonds to metals.", "A label such as C1 counts that element's sites, in the structure's order.", "The formation energy is relative to graphite, H₂ molecules, N₂ molecules and solid I₂.", "Our list of phases has no other structure of this formula, so none was compared.", "In a crystal of molecules, the gap in r²SCAN+rVV10 was typically 35 to 45% narrower than by G₀W₀ in our tests."], "structure": {"cell": {"a": 12.008, "b": 4.559, "c": 14.465, "beta": 94.99}, "sites": [["C", "4e", 0.0513, 0.0738, 0.0255], ["C", "4e", 0.175, 0.7379, 0.6093], ["C", "4e", 0.2641, 0.5433, 0.1221], ["C", "4e", 0.2935, 0.0949, 0.7074], ["C", "4e", 0.3233, 0.0337, 0.5464], ["C", "4e", 0.3778, 0.1946, 0.2158], ["C", "4e", 0.4089, 0.2368, 0.555], ["C", "4e", 0.4361, 0.1259, 0.1398], ["H", "4e", 0.0304, 0.1482, 0.0943], ["H", "4e", 0.073, 0.2669, 0.9856], ["H", "4e", 0.1352, 0.6721, 0.6716], ["H", "4e", 0.3003, -0.0731, 0.4806], ["H", "4e", 0.398, 0.0832, 0.2813], ["H", "4e", 0.4542, 0.2119, -0.0045], ["H", "4e", 0.5022, 0.536, 0.6476], ["N", "4e", 0.1437, 0.6294, 0.5302], ["I", "4e", 0.2197, 0.5143, 0.3304]], "relaxed_in": "r²SCAN+rVV10", "before_relaxation": {"source": "a measured one from the Crystallography Open Database", "space_group": "P2_1/c", "cell": {"a": 12.182, "b": 4.598, "c": 14.566, "beta": 94.42}, "sites": [["C", "4e", 0.0502, 0.0681, 0.0262], ["C", "4e", 0.174, 0.737, 0.6094], ["C", "4e", 0.2622, 0.5456, 0.1218], ["C", "4e", 0.2929, 0.0875, 0.7065], ["C", "4e", 0.3201, 0.0341, 0.546], ["C", "4e", 0.377, 0.2077, 0.2148], ["C", "4e", 0.4042, 0.2345, 0.5544], ["C", "4e", 0.4333, 0.1352, 0.1388], ["H", "4e", 0.0293, 0.129, 0.0866], ["H", "4e", 0.0723, 0.225, 0.9956], ["H", "4e", 0.144, 0.677, 0.6634], ["H", "4e", 0.2813, 0.006, 0.4838], ["H", "4e", 0.3998, 0.113, 0.2766], ["H", "4e", 0.4465, 0.222, 0.0004], ["H", "4e", 0.488, 0.507, 0.648], ["N", "4e", 0.1404, 0.6403, 0.5305], ["I", "4e", 0.2199, 0.5224, 0.3288]]}}, "values": {"formation_energy_eV_per_atom": 0.055, "energy_above_hull_meV_per_atom": 288, "cohesive_energy_eV_per_atom": 4.9, "band_gap_eV": 3.1, "gap_is_direct": false, "least_direct_gap_eV": 3.12, "density_g_per_cm3": 2.05, "volume_Å3_per_atom": 11.6, "magnetic_order": "none", "formation_energy_with_spin_orbit_eV_per_atom": 0.056, "band_gap_with_spin_orbit_eV": 3.02, "least_direct_gap_with_spin_orbit_eV": 3.02, "covalent_groups_of_non_metals_per_formula_unit": {"C16H14I2N2": 1}, "dimensions_of_bonding": 0, "is_polar": false, "nearest_neighbours_Å": {"C–H": 1.08, "C–N": 1.27, "C–C": 1.38, "C–I": 2.12}, "neighbours": {"C1": "2 H at 1.10 Å (108° apart), 1 N at 1.44 Å and 1 C at 1.53 Å (N–C–C 109°)", "C2": "1 H at 1.10 Å, 1 N at 1.27 Å and 1 C at 1.46 Å (N–C–C 122°)", "C3": "3 C (2 at 1.40 and 1 at 1.46 Å)", "C4": "2 C at 1.39 and 1.40 Å (121° apart) and 1 I at 2.12 Å", "C5, C6, C7 and C8": "1 H at 1.08 Å and 2 C at 1.38 to 1.40 Å (C–C–C 120 to 121°)", "H1, H2, H3, H4, H5, H6 and H7": "1 C at 1.08 to 1.10 Å", "N": "2 C at 1.27 and 1.44 Å (117° apart)", "I": "1 C at 2.12 Å"}, "lowest_mixture_of_other_formulas": [{"formula": "C", "share_of_atoms": 0.426}, {"formula": "NH4I", "space_group": "P4/nmm", "share_of_atoms": 0.353, "formation_energy_eV_per_atom": -0.499, "structure_is_from": "the Materials Project"}, {"formula": "CH4", "space_group": "I-43m", "share_of_atoms": 0.221, "formation_energy_eV_per_atom": -0.258, "structure_is_from": "the Materials Project"}], "energy_above_that_mixture_meV_per_atom": 288}, "measured": ["Measured at 100 K: a = 12.182 Å, b = 4.598 Å, c = 14.566 Å and β = 94.42° (Fun and Kia, Acta Crystallographica E, 2008; COD 2219483). The relaxed volume is 3.0% smaller. In the measured cell, the relaxed fractional coordinates put every atom but H within 0.07 Å of its measured place, and every H within 0.44 Å. A measured place of H is often rough, above all where it was found with X-rays, which hardly see H and put it too near the atom that it is bonded to."], "notes_on_the_results": {"notes": ["DFT reaches this structure both by itself and after a learned potential has taken the relaxation's first steps. No distortion of lower symmetry was looked for, except any that an order of spins or orbitals brings, so the crystal may be unstable against one.", "The strongest bonds, judged by their lengths, form separate C₁₆H₁₄N₂I₂ groups, and the shortest contact between those is H–H at 2.22 Å. Between atoms other than H it is N–I at 3.15 Å.", "No moments survive from a start with parallel spins.", "The band gap is indirect, from the zone-boundary point k = (0.5, 0.5, 0) to Γ. The least direct gap lies at a point near k = (0.22, 0, −0.5). Here k is in the reciprocal axes of the conventional cell."]}, "run_times": {"relaxation_and_ground_state": ["The learned potential PET-MAD, first guess at the structure, which DFT may not use (68 atoms): 25 s on 4 vCPUs (Intel Xeon).", "r²SCAN+rVV10 single point, 3 runs (68 atoms): from 5 s (15 k-points) to 27 s (12 k-points, spin-polarised) on 16 vCPUs, summing to 55 s.", "r²SCAN+rVV10 relaxation, 5 runs (68 atoms): from 14 s (15 k-points, 7 steps) to 36 s (15 k-points, 9 steps) on 16 vCPUs, summing to 1.9 min.", "r²SCAN+rVV10 single point with band energies, 2 runs (68 atoms, 12 k-points): 19 s (bands at 52 k-points) and 20 s (bands at 37 k-points) on 16 vCPUs.", "r²SCAN+rVV10+SOC single point with band energies (68 atoms, 15 k-points, bands at 12 k-points): 91 s on 16 vCPUs (Intel Xeon).", "Together these used 82 vCPU-minutes."]}}